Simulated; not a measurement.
{"formula": "YPd2Sn", "space_group": "Fm-3m", "property": "electron–phonon coupling and superconductivity", "method": {"name": "Harmonic phonons and their coupling to the electrons by linear response in r²SCAN, without spin–orbit coupling, and then the isotropic Eliashberg equations, with an assumed μ* of 0.13, the conventional value (arXiv:cond-mat/9604124), which we take at the phonons' root mean square energy", "program": "dft", "known_error": "In our tests on 39 superconductors it gave 0.3 to 5.5 times the measured transition temperature, and typically 1.3 times, on 20 its λ was typically 1.5 times the value inferred from experiment, and a few metals that hardly superconduct, or don't, got transitions of up to 12 K."}, "notes": ["The mesh of phonons stands for a supercell 14 Å wide. The electrons' smearing of 0.4 eV, with which the phonons were calculated, can hide a weak charge-density wave. For the sums over the Fermi surface, the phonons and their coupling were interpolated onto a much denser mesh.", "Our own script gets the gap at 0 K, which is Δ and not 2Δ, from the isotropic transition by Mitrović's fit, the coherence length from that gap, and the penetration depth from λ and the plasma energy, as means over directions for a crystal without defects.", "The remaining notes are on the crystal's structure and ground state.", "A real form can lie above another if it is made at high pressure or temperature. DFT can also misrank two forms, as r²SCAN puts rutile above anatase, and hcp Co above bcc."], "caution": "Some of these results are doubtful; see the notes after them.", "structure": {"cell": {"a": 6.752}, "sites": [["Y", "4a", 0, 0, 0], ["Pd", "8c", 0.25, 0.25, 0.25], ["Sn", "4b", 0.5, 0.5, 0.5]], "relaxed_in": "r²SCAN", "starting_structure": "a measured one from the Crystallography Open Database"}, "values": {"electron_phonon_coupling_lambda": 1.91, "lambda_by_the_element_that_moves": {"Y": 0.26, "Pd": 1.48, "Sn": 0.16}, "three_lowest_branches_share_of_lambda_percent": 86, "most_strongly_coupled_share_of_the_zone_that_gives_half_of_lambda_percent": 28, "superconducting_temperature_K": 6.2, "superconducting_temperature_at_other_mu_star_K": {"0.10": 6.9, "0.16": 5.5}, "superconducting_temperature_anisotropic_K": 6.3, "superconducting_temperature_by_mcmillans_formula_K": 5.5, "superconducting_temperature_by_allen_and_dynes_formula_K": 6.6, "superconducting_gap_meV": 1.2, "gap_spread_percent": 51, "london_penetration_depth_nm": 74, "coherence_length_nm": 33, "sommerfeld_coefficient_with_phonon_enhancement_mJ_per_K2_per_mol_of_formula_units": 12, "states_of_both_spins_at_fermi_level_per_eV_per_atom": 0.45, "plasma_energy_eV": 4.6, "root_mean_square_fermi_speed_1e6_m_per_s": 0.58, "coupling_weighted_logarithmic_mean_phonon_energy_meV": 3.7, "coupling_weighted_root_mean_square_phonon_energy_meV": 5.6, "lambda_times_mean_square_phonon_energy_meV2": 61, "phonon_energy_below_which_half_of_lambda_lies_meV": 3.2, "highest_phonon_energy_meV": 23}, "measured": ["The measured electron–phonon coupling is 0.7, by McMillan's formula from the critical temperature, on a polycrystal (Saadaoui et al., arXiv:1307.6386, 2013).", "The measured superconducting critical temperature is 4.9 K (quoted by Winterlik et al., arXiv:0808.2356, 2008).", "The coupling isn't measured directly. It is fitted to a tunnelling spectrum, or worked out from the critical temperature with an assumed Coulomb repulsion.", "Measured: electron–phonon coupling constant 0.7 (polycrystal, by McMillan's formula, inverted McMillan formula from Tc and the Debye temperature).", "Measured: superconducting temperature 4.92 K (D0_3 (BiF3 type))."], "ground_state": {"method": "r²SCAN", "program": "dft", "energy_above_hull_meV_per_atom": 27, "magnetic_order": "none"}, "notes_on_the_results": {"notes": ["Phonons under 3.2 meV give half of λ. Phonons this soft may be real, or too soft. In our test, r²SCAN gave Cd such phonons, and over twice its measured λ.", "The anisotropic transition temperature is from equations that let the gap vary over the Fermi surface, and follow the density of states away from the Fermi level. At a quarter of that temperature, the middle 90% of the states at the Fermi level have gaps of 0.76 to 1.41 meV, a spread of 51% of their mean.", "With an eighth of the points on the mesh for the Fermi surface, λ comes out within 1%, and the transition within 0.1 K. The full mesh's density of states is within 3% of the converged one. There were 2 runs, in which the phonons' mesh, the k-points and the Fermi surface's mesh stood for supercells of the following widths. At 12, 35 and 117 Å, the softest phonons depended much on their interpolation, and λ was 1.84. The run at 14, 43 and 115 Å gave this result. Since another run had very soft or imaginary phonons, the crystal may be nearly unstable, and the result is rougher than usual. At q = (0.5, 0.5, 0.5) in the reciprocal axes of the cell that is given, where a distortion would double the primitive cell, the phonons are merely interpolated, so an instability there could be missed.", "Its λ is over 1.3, and one so large is often overstated. In our test, three compounds with one got about two to four times the λ that measurements give.", "The remaining notes are on the crystal's structure and ground state.", "The crystal lies 27 meV per atom above another structure of this formula, one built by analogy with a form of YPt₂Sn, in space group P6_3/mmc."]}, "run_times": {"this_property": ["r²SCAN single point (4 atoms, 5×5×5 k-mesh): 4 s on 4 vCPUs (Intel Xeon).", "r²SCAN relaxation, 2 runs (4 atoms, 2 steps): 9 s (8×8×8 k-mesh) and 13 s (14×14×14 k-mesh) on 4 vCPUs (Intel Xeon).", "r²SCAN DFPT electron–phonon coupling with its ground state, Boltzmann resistivity and Eliashberg equations, 2 runs (4 atoms): 6.0 min (432 k-points, 16-point q-mesh, 16,000-point fine k- and q-mesh) and 9.8 min (9×9×9 k-mesh, 3×3×3 q-mesh, 24×24×24 fine k- and q-mesh) on 16 vCPUs (AMD EPYC).", "Together these used 4.2 vCPU-hours."]}}